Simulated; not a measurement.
{"formula": "CsGeB3O7", "space_group": "Pna2_1", "property": "relaxed structure and ground state", "method": {"name": "optB88-vdW", "program": "VASP 6.6.1", "in_general": "The crystal is relaxed with density functional theory in VASP, a plane-wave PAW code, using optB88-vdW, a nonlocal van der Waals functional, with spin. DFT starts from a learned potential's guess (PET-MAD or PET-OMat) where that lies near the starting structure, and from the starting structure too where the guess goes far. A few collinear magnetic orders are tried wherever a moment survives, and the relaxation keeps the starting symmetry unless such an order lowers it. All this is at 0 K, for perfectly ordered crystals, without zero-point energy, spin–orbit coupling or a Hubbard U. VASP gives the energies, forces and stresses, and our own optimiser moves the atoms and the cell, with the stress corrected for the finite cutoff."}, "values": {"volume_Å3_per_atom": 13.68, "density_g_per_cm3": 3.54, "formation_energy_eV_per_atom": -2.408, "band_gap_eV": 4.65, "least_direct_gap_eV": 4.65, "magnetic_order": "none"}, "structure": {"cell": {"a": 9.588, "b": 9.728, "c": 7.042}, "sites": [["Cs", "4a", 0.0041, 0.1713, 0], ["Ge", "4a", 0.23, 0.3915, 0.4875], ["B", "4a", 0.0364, 0.7212, 0.9517], ["B", "4a", 0.1495, 0.568, 0.1929], ["B", "4a", 0.1736, 0.5105, 0.8624], ["O", "4a", 0.0686, 0.6772, 0.1472], ["O", "4a", 0.0904, 0.617, 0.8121], ["O", "4a", 0.099, 0.857, 0.9129], ["O", "4a", 0.1148, 0.2588, 0.4268], ["O", "4a", 0.1838, 0.5525, 0.3824], ["O", "4a", 0.2001, 0.4788, 0.0545], ["O", "4a", 0.239, 0.4223, 0.7376]], "relaxed_in": "optB88-vdW", "starting_structure": "a measured one from the Crystallography Open Database", "before_relaxation": {"space_group": "Pna2_1", "cell": {"a": 9.542, "b": 9.823, "c": 7.009}, "sites": [["Cs", "4a", 0.0035, 0.173, 0], ["Ge", "4a", 0.2301, 0.3904, 0.4883], ["B", "4a", 0.0394, 0.7178, 0.9548], ["B", "4a", 0.1524, 0.5646, 0.1914], ["B", "4a", 0.1749, 0.5109, 0.8611], ["O", "4a", 0.0742, 0.6744, 0.1482], ["O", "4a", 0.0919, 0.6163, 0.8131], ["O", "4a", 0.1014, 0.8522, 0.9145], ["O", "4a", 0.1125, 0.2635, 0.432], ["O", "4a", 0.1875, 0.5469, 0.3796], ["O", "4a", 0.2008, 0.4781, 0.0514], ["O", "4a", 0.2386, 0.4247, 0.7342]]}}, "measured": ["Measured at an unlisted temperature: a = 9.542 Å, b = 9.823 Å and c = 7.009 Å (Kong et al., Inorganic Chemistry, 2008; COD 4306484). The relaxed volume is the same. In the measured cell, the relaxed fractional coordinates put every atom within 0.07 Å of its measured place."], "notes_on_the_results": {"notes": ["Relaxed CsGeB₃O₇: space group Pna2_1, 48 atoms in the primitive cell, 13.68 Å³ per atom, 3.54 g/cm³", "Neighbours: Cs has 12 O at 2.97 to 3.84 Å and 1 Ge at 3.73 Å [3 more O at 4.26 to 4.37 Å]. Ge has 4 O (2 at 1.75 and 2 at 1.79 Å) [GeO₄ tetrahedron, angles 106 to 113°]. B1 has 4 O (2 at 1.47, 1 at 1.48 and 1 at 1.50 Å). B2 and B3 have 3 O at 1.35 to 1.41 Å. O1 and O2 have 2 B at 1.35 to 1.50 Å (123 to 125° apart) and 1 Cs at 2.97 to 3.15 Å. O3 and O5 have 1 B at 1.38 to 1.48 Å, 1 Ge at 1.75 to 1.79 Å (B–O–Ge 120 to 124°) and 2 Cs at 3.08 to 3.34 Å. O4 has 1 B at 1.47 Å, 1 Ge at 1.75 Å (B–O–Ge 120°) and 1 Cs at 3.30 Å. O6 has 2 B at 1.39 and 1.41 Å (118° apart) and 2 Cs at 3.28 and 3.55 Å. O7 has 1 B at 1.38 Å, 1 Ge at 1.79 Å (B–O–Ge 135°) and 3 Cs (1 at 3.27, 1 at 3.80 and 1 at 3.84 Å). The shortest Cs–B distance is 3.37 Å.", "Formation energy: −2.408 eV per atom, from bcc Cs (space group Im-3m), Ge (space group Fd-3m), α-rhombohedral B (space group R-3m) and O₂ molecules.", "Magnetism: no moments survive from a start with parallel spins.", "Band gap (optB88-vdW): 4.65 eV, direct, at Γ."]}, "run_times": {"this_calculation": ["The learned potential PET-MAD, first guess at the structure, which DFT may not use (48 atoms): 22 s on 4 vCPUs (AMD EPYC).", "VASP, optB88-vdW single point, 2 runs (48 atoms): 4.0 min (12 k-points, spin-polarised, light settings) and 7.4 min (54 k-points) on 32 vCPUs (Intel Xeon).", "The learned potential PET-OMat, finite-difference Hessian to precondition DFT's relaxation (48 atoms): 12 s on 4 vCPUs (AMD EPYC).", "VASP, optB88-vdW relaxation (48 atoms, 12 k-points, 4 steps): 10 min on 32 vCPUs (Intel Xeon).", "VASP, optB88-vdW single point with band energies (48 atoms, 16 k-points, bands at 51 k-points): 19 min on 32 vCPUs (AMD EPYC).", "Together these used 22 vCPU-hours."]}}